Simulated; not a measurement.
{"property": "capture of carriers at a defect's level", "host": "α-Al₂O₃", "formula": "Al2O3", "space_group": "R-3c", "defect": "Cl on a site of O next to a vacancy of O", "symbol": "Cl_O–v_O", "level": "(0/-1)", "series": ["Capture at the levels of Cl_O–v_O in α-Al₂O₃", "Capture at the (0/-1) level of Cl_O in α-Al₂O₃, alone and with a neighbouring defect", "Capture at the (0/-1) level of v_O in α-Al₂O₃, alone and with a neighbouring defect"], "method": "Every value is calculated by DFT, and not measured, in our plane-wave PAW DFT code. Each is under its method's name: the screened hybrid HSE06; DD-r²SCAN, which is r²SCAN with a share of 1/ε∞ = 0.322 of unscreened exact exchange; the middle-range hybrid HISS; or plain r²SCAN, whose gap is too narrow. The cell has 190 sites, on r²SCAN's lattice, with one mean-value k-point and smooth cutoffs centred on 510 eV (HSE06 and HISS) and 540 eV (DD-r²SCAN and r²SCAN). Each charge's start came from a search of many sites, shapes and spins in r²SCAN and HSE06, on an earlier build. HSE06 relaxed those starts. To find two states that a downhill path joins, one charge's structure is then given the other charge and relaxed. Each method relaxed both states at those spins, and followed each along the line through the minima, with closed shells kept unpolarised. Lower electronic states were searched for at both minima's structures, and not at the other points. The points take a looser SCF tolerance than the default, which moved a test's energy by under 0.2 meV. Where the carrier leaves its orbital on the defect, the difference of the two curves is extended as a straight line. Levels have Kumagai and Oba's correction (Phys. Rev. B 89, 195205), and count from that method's own band edges. The ions beyond the cell are added, as a second vibration that a point charge displaces, to the relaxation energies, Huang–Rhys factors, light, barriers and cross-sections. Cross-sections follow Alkauskas, Yan and Van de Walle (Phys. Rev. B 90, 075202), on each method's anharmonic curves. All take HSE06's electron–phonon coupling with the bands within 26 meV of the edge, uncorrected for the cell's charge, and a point charge's Sommerfeld factor at HSE06's harmonic mean mass. That analysis is by our own code. There is no spin–orbit coupling, dispersion term, vibrational entropy or narrowing of the gap by vibrations.", "lab_check": {"result": "This kind missed most of the marks that were set before it was compared with measurements. Only its levels passed. The figures are HSE06's, mostly for Si, Ge and GaN, and no gate oxide or silicon nitride was checked.", "levels": "Passed in HSE06 and DD-r²SCAN, and missed in the other two. 55 of 57 were found, and missed by 0.13 eV on average (10% of the gap), and by up to 0.67. DD-r²SCAN's missed by 0.13, HISS's by 0.18 and r²SCAN's by 0.28. Differences within a host missed by 0.14 eV, which is 90% of their mean size, though those over 0.2 eV had the right sign in 93% of pairs. The only three in oxides (Ga₂O₃ and ZnO) were all about 0.4 eV too shallow (34 to 71% of their depth). HSE06's gaps of GaN and AlN are 8% too narrow, and the other hybrids' 5 to 16% too wide. Oxides' gaps may be further off.", "relaxation_energies": "Missed. 20 were too large by 0.17 eV on average (53% of the measured mean), as an offset and not a factor, and the other hybrids' were larger still. In GaN about 0.07 eV of that comes from how the measured ones are defined. Changes within a host were good to 28%, and those over 0.1 eV had the right sign in 96% of pairs. Ten phonon energies were 37% too low, largely as they leave out the ions beyond the cell.", "light": "Missed. All 16 energies were too low, by 0.45 eV on average (17%; DD-r²SCAN's missed by 12% and HISS's by 11%) and by up to 1.3 in ZnO, though changes over 0.2 eV within a host all had the right sign. Ten widths in GaN were within 11% on average, but their order was unreliable.", "cross_sections": "Missed badly. 30 of 44 got a value. The 16 that release under three times their relaxation energy were off by a median factor of 10, and by up to 10⁵. The other 14 were off by a median factor of about 6,000, and by up to 10¹⁰ or more, nearly all too low, as were all 7 at attractive centres.", "barriers": "Missed. The cross-sections' own had a value for only 11, which missed by 0.02 eV on average, or as much as their size. Of the 16 classical barriers on the curves, 8 were under 0.1 eV, and the rest were 0.12 to 2.3 eV. So a high barrier or a small cross-section here doesn't show that the real capture is slow."}, "known_error": "A random sample, of 69 levels of 25 defects, was repeated in HSE06 in a cell about twice as large, at one k-point. In gaps over 2 eV the levels moved by 0.3% of the gap on average, the relaxation energies by 1.5% of their mean and the barriers by 5% of theirs. In narrower gaps those were 1.3%, 7% and 27%, the last mostly in a few cases. Cross-sections typically moved under twofold, but at worst by over 10⁵ (in Ge). By the later, fuller set of those repeats, about one in nine distances between the minima, and one in seven Huang–Rhys factors, moved by 10% or more. Searching 26 crossings in all coordinates changed their barriers by about 20% of their mean, and lowered 5 by over 0.1 eV. In a small cell, VASP's HSE06 repeated 172 sums of the two relaxation energies to 0.3% of their mean in the wider gaps, and to 0.5% in the narrower. In one more it ended in another electronic state, and was 55% higher. A barrier that rests on an extended curve is rough. Searching 61 defects again, with three times the random moves, found a lower state at 7 of their 183 stable charges (4%).", "definitions": "Q is the mass-weighted distance along the straight line from the higher charge's minimum (x = 0) to the lower's (x = 1). A charge's relaxation energy is its energy at the other's structure above its own minimum. Its phonon energy is from the cell's curvature along Q about that minimum, and its Huang–Rhys factor counts the phonons in its relaxation. A barrier on the curves is the least classical energy at which the two states meet, with the carrier at its band's edge. Tunnelling or a crossing off the line can make a real activation energy far lower, and a repulsive centre's field adds to it. Marcus's is (released − λ)²/4λ, for the mean relaxation energy λ, where the two are within twofold. A capture is inverted if it releases more than the final charge's relaxation energy. Light's energies are vertical ones, between the level and that band's edge. They're given where they lie in the gap and both charges keep the carrier on the defect, and don't show that it glows. A width is at half height, for a Gaussian. It takes one vibration along the line for all those in the cell, and so is narrower than they would give wherever soft and stiff ones both take part. A cross-section is for direct capture by many phonons alone, into one final structure, and is the coefficient over √(3kT/m), with the density-of-states mass. It leaves out capture through excited or hydrogen-like states, other vibrations, Auger capture and light, so a real one can be far larger. The carrier is taken to be in its band, though many oxides trap holes by themselves. A host's atom between the sites, with an empty site beside it, has sometimes just swung aside by about 1 Å, with its bonds whole. A small v is a vacancy.", "notes_with_values_in_HSE06_unless_they_name_another_method": ["Some of these results are doubtful; see the notes after them."], "band_gap_eV": {"HSE06": 8.11, "DD-r²SCAN": 10.15, "HISS": 9.45, "r²SCAN": 7.15}, "level_above_valence_band_eV": {"HSE06": 7.04, "DD-r²SCAN": 8.32, "HISS": 7.83, "r²SCAN": 6.36}, "distance_between_the_minima_u½Å": {"HSE06": 1.65, "DD-r²SCAN": 1.7, "HISS": 1.7, "r²SCAN": 1.64}, "longest_move_of_an_atom_Å": {"HSE06": 0.17, "DD-r²SCAN": 0.18, "HISS": 0.18, "r²SCAN": 0.17}, "part_of_each_relaxation_energy_from_ions_beyond_the_cell_eV": 0.39, "states": [{"charge": 0, "net_spin_μB": 1, "structure_in_HSE06": "One Cl lies on a 4-fold site of O, with 4 Al at 2.17 to 2.33 Å and 6 O at 2.68 to 2.79 Å. A 4-fold site of O is empty, 2.61 Å from the Cl. Of the host's other atoms, these have drawn together: Al–Al from 3.22 to 2.43 Å. Of the host's other atoms, these have drawn apart: O–Al from 1.97 to 3.01 Å.", "relaxation_energy_eV": {"HSE06": 1.34, "DD-r²SCAN": 1.42, "HISS": 1.43, "r²SCAN": 1.32}, "phonon_energy_meV": {"HSE06": 54, "DD-r²SCAN": 55, "HISS": 56, "r²SCAN": 54}, "Huang_Rhys_factor": {"HSE06": 21.0, "DD-r²SCAN": 22.0, "HISS": 22.0, "r²SCAN": 21.0}}, {"charge": -1, "net_spin_μB": 0, "structure_in_HSE06": "One Al lies 0.94 Å from a 4-fold site of O, with 2 O at 1.89 to 2.08 Å, 1 Cl at 2.32 Å and 2 Al at 2.33 to 2.45 Å. One Cl lies 0.30 Å from a 4-fold site of O, with 4 Al at 2.17 to 2.33 Å and 6 O at 2.69 to 2.82 Å. A 6-fold site of Al is empty, 1.10 Å from the Al and 1.60 Å from the Cl. Those two atoms are 2.32 Å apart.", "relaxation_energy_eV": {"HSE06": 1.31, "DD-r²SCAN": 1.39, "HISS": 1.41, "r²SCAN": 1.27}, "phonon_energy_meV": {"HSE06": 54, "DD-r²SCAN": 54, "HISS": 55, "r²SCAN": 53}, "Huang_Rhys_factor": {"HSE06": 21.0, "DD-r²SCAN": 22.0, "HISS": 22.0, "r²SCAN": 20.0}}], "electron_capture": {"reaction": "Cl_O–v_O(0) + e⁻ → Cl_O–v_O(-1)", "centre": "neutral", "energy_released_eV": {"HSE06": 1.07, "DD-r²SCAN": 1.83, "HISS": 1.62, "r²SCAN": 0.79}, "barrier_on_the_curves_eV": {"HSE06": 0.01, "DD-r²SCAN": 0.04, "HISS": 0.01, "r²SCAN": 0.05}, "Marcus's_barrier_eV": {"HSE06": 0.01, "DD-r²SCAN": 0.03, "HISS": 0.01, "r²SCAN": 0.05}, "emitted_light_eV": {"DD-r²SCAN": 0.43, "HISS": 0.21}, "absorbed_light_that_frees_the_carrier_eV": {"HSE06": 2.41, "DD-r²SCAN": 3.25, "HISS": 3.05, "r²SCAN": 2.11}, "direct_multiphonon_cross_section_at_300_K_cm²": {"HSE06": 5.3e-16, "DD-r²SCAN": 3.8e-16, "HISS": 6.6e-16, "r²SCAN": 1.7e-16}, "its_range_among_the_hybrids_in_decades": 0.2, "in_HSE06": {"coupling_eV_per_u½Å": 0.016, "coupling_taken_at": "Cl_O–v_O(-1)", "Sommerfeld_factor_at_300_K": 1.0, "coefficient_at_300_K_cm³_per_s": 1e-08, "cross_section_cm²": {"150 K": 7.9e-16, "450 K": 4e-16}, "its_activation_energy_near_300_K_eV": -0.02}}, "hole_capture": {"reaction": "Cl_O–v_O(-1) + h⁺ → Cl_O–v_O(0)", "centre": "attractive", "energy_released_eV": {"HSE06": 7.04, "DD-r²SCAN": 8.32, "HISS": 7.83, "r²SCAN": 6.36}, "barrier_on_the_curves_eV": {"HSE06": "over 2.5", "DD-r²SCAN": "over 2.5", "HISS": "over 2.5", "r²SCAN": "over 2.5"}, "Marcus's_barrier_eV": {"HSE06": "over 2.5", "DD-r²SCAN": "over 2.5", "HISS": "over 2.5", "r²SCAN": "over 2.5"}, "emitted_light_eV": {"HSE06": 5.7, "DD-r²SCAN": 6.9, "HISS": 6.4, "r²SCAN": 5.04}, "its_width_at_0_K_eV": {"HSE06": 0.72, "DD-r²SCAN": 0.74, "HISS": 0.74, "r²SCAN": 0.71}, "absorbed_light_that_frees_the_carrier_eV": {"DD-r²SCAN": 9.72, "HISS": 9.24}, "doubts_on_the_cross_section": "In HSE06 the capture releases over three times its relaxation energy, where one vibration gives far too little, and other routes usually take over. An attractive centre often captures much faster through its hydrogen-like states.", "direct_multiphonon_cross_section_at_300_K_cm²": {"HSE06": "under 1e-24", "DD-r²SCAN": "under 1e-24", "HISS": "under 1e-24", "r²SCAN": "under 1e-24"}, "in_HSE06": {"coupling_eV_per_u½Å": 0.0083, "coupling_taken_at": "Cl_O–v_O(0)", "Sommerfeld_factor_at_300_K": 15.0}}, "agreement_between_methods": {"the_level_lies": {"in the gap's upper half": "HSE06, DD-r²SCAN, HISS and r²SCAN"}, "the_lower_barrier_on_the_curves_is": {"the electron's": "HSE06, DD-r²SCAN, HISS and r²SCAN"}, "the_electron's_capture_is": {"not inverted": "HSE06 and r²SCAN", "inverted": "DD-r²SCAN and HISS"}, "the_hole's_capture_is": {"inverted": "HSE06, DD-r²SCAN, HISS and r²SCAN"}, "range_of_λ_among_the_hybrids_as_percent_of_its_mean": 7}, "atoms_in_HSE06": {"orbital_that_takes_the_carrier": "By Löwdin's projections at x = 0.5 and one k-point, which can make like atoms differ, it has 30% on Al1 (mostly p), 19% on Al3 (mostly p) and 17% on Al4 (mostly p), and 1% on the half of the atoms that is furthest from the defect.", "bonds_and_near_distances_that_change_most_Å_from_0_to_-1": ["O5–Al1 1.925 → 2.080", "Al4–O1 2.063 → 2.167", "O6–Al3 2.047 → 2.131", "Al4–O4 1.903 → 1.975", "O8–Al2 1.874 → 1.943", "Al3–O3 1.959 → 2.027"], "columns": "atom | place at x = 0, in Å from the defect's middle | move to x = 1, in Å | moments at x = 0 and 1, in μB", "nearest_atoms": ["Cl1 | 0.08 -1.30 0.05 | 0.01 0.02 0.00 | 0.03 0.00", "Al1 | 0.78 0.82 0.44 | -0.11 0.12 -0.06 | 0.25 0.00", "Al2 | -1.54 1.35 -1.33 | 0.04 0.01 0.08 | 0.03 0.00", "Al3 | 0.90 2.80 -0.98 | 0.06 0.03 0.02 | 0.16 0.00", "Al4 | -1.58 1.23 1.35 | 0.01 -0.08 -0.01 | 0.18 0.00", "Al5 | -1.79 -1.41 -1.02 | 0.00 0.01 0.01 | 0.01 0.00", "Al6 | 0.93 -2.86 1.44 | -0.01 0.00 -0.01 | 0.00 0.00", "Al7 | 0.87 -2.90 -1.45 | 0.00 0.01 0.01 | 0.00 0.00", "O1 | -2.27 2.57 -0.06 | -0.04 0.04 -0.01 | 0.01 0.00", "O2 | -2.39 0.03 -0.10 | -0.09 -0.05 -0.01 | 0.04 0.00", "O3 | -0.60 2.69 -2.23 | 0.00 0.01 -0.02 | 0.00 0.00", "O4 | -0.81 2.79 2.11 | -0.01 0.01 0.00 | 0.02 0.00", "O5 | 2.50 0.13 -0.08 | 0.03 0.00 -0.02 | 0.01 0.00", "O6 | 1.62 1.43 -2.32 | 0.06 0.00 -0.08 | 0.04 0.00", "O7 | 2.60 2.64 -0.10 | 0.11 0.04 -0.03 | 0.06 0.00", "O8 | -3.19 1.42 -2.22 | 0.01 0.01 0.01 | 0.00 0.00"]}, "curves_in_HSE06": {"columns": "x | Q in u½Å | the cell's energy in eV above its own minimum, of Cl_O–v_O(0) | of Cl_O–v_O(-1). Brackets mark a point that the curve leaves out, as one charge's electrons are changing their state there or before it, and a dash one that wasn't obtained.", "points": ["-1.66 | -2.73 | 2.302 | –", "-1.20 | -1.98 | 1.393 | (3.238)", "-0.79 | -1.30 | 0.600 | (2.511)", "-0.38 | -0.63 | 0.141 | 1.678", "0.00 | 0.00 | 0.000 | 0.911", "0.25 | 0.41 | 0.060 | 0.518", "0.50 | 0.82 | 0.239 | 0.232", "0.75 | 1.23 | 0.535 | 0.059", "1.00 | 1.65 | 0.946 | 0.000", "1.39 | 2.29 | 1.810 | 0.142", "1.80 | 2.96 | 3.012 | 0.602", "2.22 | 3.66 | 4.535 | 1.401", "2.66 | 4.38 | 6.449 | 2.601"]}, "host_crystal": {"primitive_cell_Å": ["-4.7596 0.0000 0.0000", "2.3798 -4.1219 0.0000", "-2.3798 1.3740 4.3321"], "supercell_matrix": [[-2, -3, -1], [0, 2, -1], [3, 0, -1]], "nearest_image_Å": 12.7, "means_over_directions_in_r²SCAN": {"optical_permittivity": 3.1, "static_permittivity": 10.1, "mean_longitudinal_optical_phonon_meV": 108}, "masses_of_one_band_and_valley_in_HSE06": {"electron": {"density_of_states": 0.38, "harmonic_mean": 0.38}, "hole": {"density_of_states": 2.1, "harmonic_mean": 0.9}}}, "notes_on_the_results": {"notes_with_values_in_HSE06_unless_they_name_another_method": ["At the other charge's structure Cl_O–v_O(-1) has a lower electronic state than the one whose values are given: by 0.06 eV in DD-r²SCAN (net spin 0 μB)."]}, "run_times": ["HSE06 relaxation and search for lower electronic states in our DFT code, 3 runs (189 atoms): 23 to 25 s each on one H100.", "HSE06 in our DFT code: both charges' relaxations, the points of both curves, and the searches for lower electronic states (189 atoms): 158 s on one H100.", "HSE06 relaxation of the perfect supercell, and band edges in the primitive cell, in our DFT code (190 atoms): 22 s on one H200.", "HSE06 electron–phonon couplings with the band edges in our DFT code (189 atoms): 102 s on one H100.", "DD-r²SCAN in our DFT code: both charges' relaxations, the points of both curves, and the searches for lower electronic states (189 atoms): 236 s on one H100.", "DD-r²SCAN relaxation of the perfect supercell, and band edges in the primitive cell, in our DFT code (190 atoms): 14 s on one H200.", "HISS in our DFT code: both charges' relaxations, the points of both curves, and the searches for lower electronic states (189 atoms): 203 s on one H100.", "HISS relaxation of the perfect supercell, and band edges in the primitive cell, in our DFT code (190 atoms): 28 s on one H200.", "r²SCAN in our DFT code: both charges' relaxations, the points of both curves, and the searches for lower electronic states (189 atoms): 1,026 s on 32 vCPUs (Intel Xeon Platinum 8488C).", "r²SCAN relaxation of the perfect supercell, and band edges in the primitive cell, in our DFT code (190 atoms): 12 s on 32 vCPUs (AMD EPYC)."]}